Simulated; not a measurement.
{"formula": "Ba3ThSe7", "space_group": "Imm2", "property": "Seebeck coefficient against doping and temperature", "of": {"carriers": "holes"}, "method": {"name": "Boltzmann equation at a constant relaxation time, on HSE06's bands with spin–orbit coupling, as our own script fitted them to its levels and r²SCAN's", "program": "The DFT code and BoltzTraP2 26.3.1", "known_error": "In our only tests with gaps over 1 eV in r²SCAN, on three oxides and TiCoSb, whose gaps reach 2.2 eV, it fell short of all 14 measured coefficients, typically by a third."}, "notes": ["BoltzTraP2 interpolated the bands from 441 k-points that symmetry leaves distinct, and misses further points near the edges by about 1 meV.", "Each mass is that of one parabolic band with as many holes and the same conductivity or Seebeck coefficient.", "The values without an axis are for grains of all orientations side by side.", "While one sign of carrier conducts, the coefficient depends on how the relaxation time changes with energy, and not on its length. The second set of values has scattering in proportion to the density of states, which in doped crystals missed measurements by more, nearly always falling short, and sometimes had the wrong sign.", "The highest power factor is sought among the dopings of 10¹⁷ to 10²¹ per cm³ that give the coefficient the carriers' own sign, and leave the Fermi level within 0.5 eV of the gap.", "Doping only moves the Fermi level in the static crystal's bands, which is crude at 10²¹ per cm³. Phonon drag and polarons are left out, and whether the crystal can be so doped or so heated isn't calculated.", "The remaining notes are on the crystal's structure and ground state.", "The gap in r²SCAN+rVV10 is typically 20 to 30% too narrow, by our tests."], "caution": "Some of these results are doubtful; see the notes after them.", "values": {"net_doping_per_cm3": [1e+18, 1e+19, 1e+20, 1e+21], "seebeck_coefficient_microvolt_per_K": {"300 K": [556, 361, 191, 67], "600 K": [680, 482, 289, 113], "900 K": [737, 539, 342, 154]}, "seebeck_coefficient_with_scattering_by_density_of_states_microvolt_per_K": {"300 K": [453, 259, 87, -17], "600 K": [581, 383, 191, 28], "900 K": [652, 455, 258, 76]}, "seebeck_coefficient_by_axis_microvolt_per_K": {"a": {"300 K": [563, 368, 194, 54], "600 K": [674, 476, 281, 100], "900 K": [724, 527, 329, 138]}, "b": {"300 K": [560, 366, 196, 72], "600 K": [684, 486, 292, 114], "900 K": [735, 537, 340, 148]}, "c": {"300 K": [513, 318, 150, 77], "600 K": [675, 478, 290, 151], "900 K": [788, 591, 398, 234]}}, "conductivity_over_relaxation_time_1e18_per_ohm_m_s": {"300 K": [0.022, 0.22, 1.9, 12], "600 K": [0.012, 0.12, 1.1, 7.8], "900 K": [0.0074, 0.073, 0.71, 5.6]}, "conductivity_over_relaxation_time_by_axis_1e18_per_ohm_m_s": {"a": {"300 K": [0.02, 0.2, 1.9, 11], "600 K": [0.011, 0.11, 1.1, 6.9], "900 K": [0.0066, 0.065, 0.63, 4.8]}, "b": {"300 K": [0.038, 0.38, 3.4, 22], "600 K": [0.022, 0.22, 2.1, 15], "900 K": [0.013, 0.13, 1.3, 10]}, "c": {"300 K": [0.0072, 0.07, 0.53, 2.3], "600 K": [0.0031, 0.03, 0.28, 1.8], "900 K": [0.0021, 0.021, 0.2, 1.7]}}, "undoped_seebeck_coefficient_microvolt_per_K": {"900 K": -855}, "undoped_seebeck_coefficient_with_scattering_by_density_of_states_microvolt_per_K": {"900 K": -996}, "undoped_seebeck_coefficient_by_axis_microvolt_per_K": {"a": {"900 K": -1006}, "b": {"900 K": 1155}, "c": {"900 K": -801}}, "undoped_conductivity_over_relaxation_time_1e18_per_ohm_m_s": {"900 K": 0.00041}, "undoped_conductivity_over_relaxation_time_by_axis_1e18_per_ohm_m_s": {"a": {"900 K": 0.001}, "b": {"900 K": 7.5e-05}, "c": {"900 K": 0.00011}}, "undoped_carriers_of_each_sign_per_cm3": {"900 K": 5500000000000000.0}, "fermi_level_below_the_valence_band_top_eV": {"300 K": [-0.1, -0.03, 0.04, 0.14], "600 K": [-0.28, -0.16, -0.04, 0.1], "900 K": [-0.5, -0.32, -0.14, 0.05]}, "conductivity_mass_in_electron_masses": {"300 K": [1.3, 1.3, 1.4, 2.5], "600 K": [2.4, 2.4, 2.5, 3.6], "900 K": [3.8, 3.8, 4.0, 5.0]}, "seebeck_mass_in_electron_masses": {"300 K": [1.6, 1.7, 1.9, 2.3], "600 K": [2.1, 2.1, 2.2, 2.1], "900 K": [2.2, 2.2, 2.2, 2.1]}, "highest_power_factor_over_relaxation_time_1e10_W_per_m_K2_s": {"300 K": 8.3, "600 K": 13, "900 K": 14}, "doping_at_that_power_factor_per_cm3": {"300 K": 3e+20, "600 K": 4e+20, "900 K": 6e+20}, "seebeck_coefficient_at_that_power_factor_microvolt_per_K": {"300 K": 130, "600 K": 180, "900 K": 190}, "gap_of_these_bands_eV": 1.72}, "structure": {"cell": {"a": 5.825, "b": 12.484, "c": 9.534}, "sites": [["Ba", "2a", 0, 0, 0], ["Ba", "4d", 0, 0.2605, 0.2917], ["Th", "2b", 0, 0.5, 0.9072], ["Se", "2a", 0, 0, 0.3493], ["Se", "4c", 0.2955, 0, 0.699], ["Se", "4d", 0, 0.2664, 0.9479], ["Se", "4d", 0, 0.4046, 0.6113]], "relaxed_in": "r²SCAN+rVV10", "starting_structure": "a calculated one from the Materials Project"}, "ground_state": {"method": "r²SCAN+rVV10", "program": "dft", "energy_above_hull_meV_per_atom": 0, "magnetic_order": "none"}, "notes_on_the_results": {"notes": ["The bands are r²SCAN's, corrected by a fit to HSE06's own levels at 36 k-points. Near the edges the fit misses a point that is left out of it by about 3 meV, on average.", "The bands have a gap of 1.72 eV, against a gap of 1.16 eV in r²SCAN with spin–orbit coupling. HSE06 places f bands only roughly, so these results would be unreliable if the narrow f bands of Th lay near a band edge, which this calculation doesn't tell.", "Within 0.3 eV of their top, the valence bands have maxima at a point near k = (0.56, 0, 0) (2 valleys, in one spin–orbit branch), at the zone-boundary point k = (0.5, 0, 0.5) (one valley, in one spin–orbit branch, 0.08 eV lower), at the zone-boundary point k = (0, 1, 0) (one valley, 0.11 eV lower), at a point near k = (0.36, 0, 0) (2 valleys, in one spin–orbit branch, 0.23 eV lower) and further off at other points. Here k is in the reciprocal axes of the conventional cell. Valleys with a barrier of under 15 meV between them count as one. Where the coupling parts the spins, a valley that is named for a point may lie beside it.", "The undoped values hang on the gap, and the coefficient above all on the assumption that electrons and holes have the same relaxation time. At 900 K they hold only for a perfect crystal, since a real one's defects can outnumber so few carriers. At 900 K the coefficient can be tens of μV/K off, since the sums count no state over 18 kT from the Fermi level. At 300 and 600 K the gap is too wide for the sums to give them."]}, "run_times": {"this_property": ["r²SCAN single point, 2 runs (11 atoms): 19 s (32 k-points) and 47 s (135 k-points) on 4 vCPUs (AMD EPYC).", "r²SCAN single point with band energies (11 atoms, 32 k-points, bands at 57 k-points): 13 s on 16 vCPUs (AMD EPYC).", "r²SCAN single point with band energies (11 atoms, 32 k-points, bands at 28 k-points): 32 s on 4 vCPUs (AMD EPYC).", "r²SCAN+SOC single point with band energies, 10 runs (11 atoms, 32 k-points): from 18 s (bands at 6 k-points) to 62 s (bands at 68 k-points) on 16 vCPUs (AMD EPYC), summing to 7.5 min.", "Gaussian-process model of a hybrid's correction to the bands, 3 runs: 2 to 4 s each on 4 vCPUs (Intel Xeon), summing to 8 s.", "HSE06+SOC single point with band energies, 3 runs (11 atoms, 16 k-points, light settings): from 1.9 min (bands at 9 k-points) to 2.8 min (bands at 12 k-points) on 32 vCPUs (AMD EPYC), summing to 6.9 min.", "BoltzTraP2, band interpolation and Boltzmann transport (11 atoms, 20 bands, 441 irreducible k-points): 18 s on 4 vCPUs (Intel Xeon).", "BoltzTraP2, band interpolation and search for valleys (11 atoms, 20 bands, 441 irreducible k-points): 11 s on 4 vCPUs (Intel Xeon).", "Together these used 5.9 vCPU-hours."]}}